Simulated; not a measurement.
{"formula": "Mg2AgAu", "space_group": "P4/mmm", "property": "relaxed structure and formation energy", "method": {"name": "r²SCAN", "program": "dft", "known_error": "On alloys and other crystals with few anions or none in our tests, it missed measured formation enthalpies by 0.05 eV per atom and volumes by 1.5% on average. Its competing phases and elements may have used any of our builds. Put on one zero, their energies agreed within 0.13 meV per atom in nine of ten, but about one magnetic run in fifty ended in another state."}, "notes": ["A learned potential took the relaxation's first steps, and DFT finished it. No distortion of lower symmetry was looked for, except any that an order of spins or orbitals brings, so the crystal may be unstable against one.", "The values with spin–orbit coupling rest on a further run, with no atom moved. All the others leave it out.", "The hull is built from a list of measured and predicted phases of these elements, in the same method. Most of those were relaxed by a learned potential and then loosely by DFT, which in a few left the potential's cell as it was.", "In our tests the cohesive energies of 22 transition metals missed by 0.4 eV per atom on average, and a compound carries its elements' errors in proportion.", "The states at the Fermi level are averaged over about 0.1 eV.", "The formation energy is relative to hcp Mg, fcc Ag and fcc Au."], "values": {"formation_energy_eV_per_atom": -0.418, "energy_above_hull_meV_per_atom": 14, "cohesive_energy_eV_per_atom": 2.85, "band_gap_eV": 0.0, "states_at_fermi_level_per_eV_per_atom": 0.27, "unenhanced_sommerfeld_coefficient_mJ_per_K2_per_mol_of_atoms": 0.64, "density_g_per_cm3": 8.29, "volume_Å3_per_atom": 17.69, "magnetic_order": "none", "formation_energy_with_spin_orbit_eV_per_atom": -0.424, "band_gap_with_spin_orbit_eV": 0.0, "states_at_fermi_level_with_spin_orbit_per_eV_per_atom": 0.28, "dimensions_of_bonding": 3, "is_polar": false, "nearest_neighbours_Å": {"Mg–Ag": 2.84, "Mg–Au": 2.84}, "neighbours": {"Mg": "4 Ag at 2.84 Å, 4 Au at 2.84 Å and 4 Mg at 3.25 Å", "Ag": "8 Mg at 2.84 Å and 4 Au at 3.25 Å", "Au": "8 Mg at 2.84 Å and 4 Ag at 3.25 Å"}, "shortest_distances_of_other_pairs_Å": {"Ag–Ag": 3.35, "Au–Au": 3.35}, "lowest_mixture_of_other_formulas": [{"formula": "Mg3AgAu2", "space_group": "P-3m1", "share_of_atoms": 0.5, "formation_energy_eV_per_atom": -0.493, "structure_is_from": "Alexandria"}, {"formula": "Mg3Ag2Au", "space_group": "P-3m1", "share_of_atoms": 0.5, "formation_energy_eV_per_atom": -0.359, "structure_is_from": "Alexandria"}], "energy_above_that_mixture_meV_per_atom": 8}, "structure": {"cell": {"a": 4.593, "c": 3.354}, "sites": [["Mg", "2e", 0, 0.5, 0.5], ["Ag", "1a", 0, 0, 0], ["Au", "1c", 0.5, 0.5, 0]], "relaxed_in": "r²SCAN", "before_relaxation": {"source": "a calculated one from the Open Quantum Materials Database", "space_group": "P4/mmm", "cell": {"a": 4.599, "c": 3.421}, "sites": [["Mg", "2e", 0, 0.5, 0.5], ["Ag", "1a", 0, 0, 0], ["Au", "1c", 0.5, 0.5, 0]]}}, "notes_on_the_results": {"notes": ["The crystal lies 14 meV per atom above another structure of this formula, one from the Materials Project in space group Fm-3m. That structure has a formation energy of −0.433 eV per atom and 17.7 Å³ per atom, and is listed with 4 atoms in its primitive cell. On its own mesh of k-points, that structure's gap is zero in r²SCAN.", "No lower state came from starting with parallel spins."]}, "run_times": {"relaxation_and_ground_state": ["The learned potential PET-MAD, first guess at the structure, which DFT may not use (4 atoms): 8 s on 4 vCPUs (AMD EPYC).", "r²SCAN single point, 4 runs (4 atoms): from 6 s (175 k-points, spin-polarised) to 7 s (432 k-points, spin-polarised, light settings) on 4 vCPUs (AMD EPYC), summing to 26 s.", "r²SCAN relaxation (4 atoms, 504 k-points, 5 steps): 10 s on 4 vCPUs (AMD EPYC).", "r²SCAN relaxation (4 atoms, 2,744 k-points, 7 steps): 16 s on 16 vCPUs (AMD EPYC).", "r²SCAN single point with band energies (4 atoms, 576 k-points, bands at 282 k-points): 9 s on 4 vCPUs (AMD EPYC).", "r²SCAN single point with density of states (4 atoms, 2,000 k-points): 17 s on 4 vCPUs (AMD EPYC).", "r²SCAN+SOC single point with density of states (4 atoms, 2,000 k-points): 16 s on 16 vCPUs (AMD EPYC).", "Together these used 13 vCPU-minutes."]}}